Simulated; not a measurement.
{"formula": "LiNO3", "space_group": "R-3c", "property": "refractive index and optical absorption", "method": {"name": "r²SCAN by independent particles, moved to HSE06's gap, without excitons, local fields, phonons or spin–orbit coupling", "program": "dft", "known_error": "In our tests on 54 crystals with direct gaps over 1.2 eV, it missed the refractive index measured below the gap by 3% on average, while Abbe numbers were about a quarter too high, and absorption near the edge was often only half the measured."}, "notes": ["Local fields, which are strong in a molecule or a molecular ion, would lower the index most along its bonds, and can halve the birefringence.", "The nitrate ion also absorbs light near 4.1 eV, by an excitation within the ion, which a band gap leaves out (in water at 303 nm: Holliman et al., 2017, Sci. Rep. 7, 11105).", "Coordinates of k are in the reciprocal axes of the conventional cell.", "The remaining notes are on the crystal's structure and ground state.", "The gap in r²SCAN is typically 20 to 30% too narrow, by our tests."], "structure": {"cell": {"a": 4.676, "c": 14.959}, "sites": [["Li", "6b", 0, 0, 0], ["N", "6a", 0, 0, 0.25], ["O", "18e", 0.2675, 0, 0.25]], "relaxed_in": "r²SCAN", "starting_structure": "a calculated one from the Materials Project"}, "values": {"refractive_index_at_long_wavelengths": 1.68, "electronic_permittivity": 2.81, "refractive_index_at_589_nm": 1.7, "refractive_index_at_589_nm_by_polarisation": {"across c": 1.82, "along c": 1.43}, "birefringence_at_long_wavelengths": 0.369, "birefringence_at_589_nm": 0.395, "abbe_number": 39, "onset_of_direct_absorption_at_1_per_μm_eV": 5.73, "onset_above_band_gap_eV": 0.54, "onset_of_direct_absorption_at_10_per_μm_eV": 6.21, "direct_absorption_at_589_nm_per_μm": 0, "efficiency_of_an_ideal_solar_cell_0.5_μm_thick_by_direct_absorption_percent": 0.0}, "measured": ["The measured refractive index is 1.429, for light polarised along c, on a powder (Swanson et al., NBS Circular 539, 1957).", "The measured refractive index is 1.729, for light polarised in the basal plane, on a powder (Swanson et al., NBS Circular 539, 1957).", "An index that is measured with visible or near-infrared light lies above its long-wavelength limit, and the more so the nearer the light is to the gap.", "Measured: refractive index 1.737 (at 589 nm, in the basal plane).", "Measured: refractive index 1.435 (at 589 nm, along c).", "Measured: refractive index 1.435 (trigonal, at 589 nm, least principal value).", "Measured: refractive index 1.735 (at 589 nm, in the basal plane)."], "ground_state": {"method": "r²SCAN", "program": "dft", "energy_above_hull_meV_per_atom": 0, "magnetic_order": "none"}, "notes_on_the_results": {"notes": ["Every transition is moved up by 1.55 eV, which makes the least direct gap 5.58 eV, as in HSE06. The band gap in HSE06 is 5.19 eV, and without phonons nothing is absorbed between the two.", "The transition across r²SCAN's least direct gap, at the zone-boundary point k = (0, 0.5, 1), is forbidden or nearly so: its Kane energy 2|p|²/m is under 0.01 eV. The first transition at that point whose mean Kane energy is 1 eV or more lies 0.97 eV higher.", "The polarisations' onsets lie close together: their spread, from where one reaches 1 per μm to where all do, is 0.01 eV.", "Up to 13 eV, the mean ε₂, smoothed, has a peak of 5.0 at 6.7 eV.", "The onsets share the error of HSE06's gap. In our tests on crystals other than halides to which it gave 4 to 6 eV, HSE06 missed 14 measured band gaps by 0.4 eV on average, nearly always too narrow, and 28 edges of absorption by as much, either way."]}, "run_times": {"this_property": ["HSE06 single point with band energies (10 atoms, 4×4×4 k-mesh, bands at 3 k-points): 11 s on 16 vCPUs (AMD EPYC).", "r²SCAN single point with independent-particle optics, 2 runs (10 atoms, 196 k-points): 6 s (1 k-point for the optics, 16 empty bands) and 55 s (25 empty bands) on 4 vCPUs (AMD EPYC).", "Together these used 7.0 vCPU-minutes."]}}